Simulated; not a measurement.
{"material": "Pt₂Ga₃ on GaP(110)", "family": "metallic compounds on III–V and II–VI semiconductors", "design": {"semiconductor": "GaP", "face": "(110)", "contact": "Pt2Ga3"}, "name": "Pt₂Ga₃ on GaP(110)", "semiconductor": "GaP", "semiconductor_face": "(110)", "contact": "Pt2Ga3", "contact_structure": "relaxed from COD 7221119", "contact_space_group": "P-3m1", "spin": "none, so any magnetic order is left out", "terminating_element": null, "segregated_element": null, "method": "Periodic cells of alternating semiconductor and contact, each with two interfaces and its own orientation of the contact, which takes the strain. The learned potential PET-MAD chose each cell's endings and arrangement. Our DFT code then relaxed all but the semiconductor's middle in r²SCAN (PAW, 480 eV). A barrier joins r²SCAN's Fermi level to the bulk's HSE06 band edges through the electrostatic potential in that middle, with spin–orbit coupling in the valence edge. It and the interface energy are means of the cell's two interfaces. The interface energy is against the bulk semiconductor and the strained contact, whose strain energy is the learned potential's, at the chemical potentials given, which are in the middle of any range that is left free, and against the pure element for any added atoms. That with no reservoir has each cell at the potentials that favour it least, of those that the two crystals allow. A relaxation has settled once its forces are under 0.12 eV/Å and the next step promises under 0.03 eV, or once they are under 0.35 eV/Å and two steps have gained under 0.03 eV.", "check_against_measurements": {"summary": "This method failed its comparison with measurements on such contacts. Against 47 published barriers of cleanly laid contacts on III–V crystals, nearly all pure metals and two on an antimony-covered face, it was 0.30 eV off (root mean square), and 0.19 eV too low on average. The difference between two contacts on one crystal was 0.22 eV off, which is worse than the 0.17 eV of predicting none, though the difference between two semiconductors under one metal did beat that. These compounds, the ordered alloys and interface energies are unchecked. So these values are this method's, and aren't known to be a real contact's.", "properties": {}}, "notes": ["every interface is clean and at 0 K; the search lets the outer 3 to 4 Å of each crystal mix, which for a reactive metal can take up most or all of the contact, as that may be only 11 Å thick", "the search is short and can miss the lowest arrangement, and the barriers have no image lowering or band bending", "the k-mesh is shifted to leave out the zone's centre, so states at a band's very edge aren't sampled; a negative barrier means that the Fermi level lies in the band, and its size is rough", "VASP supplied the band edges' small steps from the k-mesh to the true extrema, and the spin–orbit shift"], "electron_barrier_eV": 1.39, "hole_barrier_eV": 0.85, "hse06_band_gap_eV": 2.23, "interface_energy_J_per_m2": 1.0, "interface_energy_with_no_reservoir_J_per_m2": 1.22, "values_are": "means over the cells", "cells_without_a_result": 0, "barrier_standard_error_eV": 0.07, "barrier_standard_error_is": "from the 0.14 eV by which such a contact's cells usually scatter", "chemical_potentials_against_the_elements_eV": {"Ga": -0.53, "P": -0.53, "Pt": -0.82}, "cells": [{"contact_face": "(10-11)", "contact_strains_percent": [4.8, -1.7], "area_angstrom2": 84.0, "formula": "Ga92P56Pt31", "electron_barrier_eV": 1.45, "hole_barrier_eV": 0.79, "interface_energy_J_per_m2": 0.97, "rough_electron_barriers_at_the_semiconductors_upper_and_lower_faces_from_the_field_in_its_middle_eV": [1.4, 1.5], "k_mesh": [4, 2, 1], "largest_force_eV_per_angstrom": 0.043, "relaxation_settled": true, "thickest_mixed_layer_angstrom": 0.0, "contact_atoms": 67, "contact_atoms_over_3.6_angstrom_from_the_semiconductors": 38, "structure_from_the_learned_potential": {"lattice_angstrom": [[3.854, 5.45, 0.0], [-11.561, 5.45, 0.0], [1.761, 0.257, 40.356]], "species": ["Pt", "Pt", "Pt", "Pt", "Pt", "Pt", "Ga", "Ga", "Ga", "Ga", "Ga", "Ga", "Ga", "Ga", "Ga", "Pt", "Pt", "Pt", "Pt", "Pt", "Pt", "P", "Ga", "P", "Ga", "P", "Ga", "P", "Ga", "Ga", "Ga", "P", "P", "Ga", "P", "Ga", "P", "P", "P", "Ga", "P", "P", "Ga", "Ga", "Ga", "Ga", "Ga", "Ga", "Ga", "P", "P", "P", "P", "Ga", "P", "Ga", "P", "Ga", "P", "Ga", "P", "Ga", "P", "Ga", "P", "Ga", "P", "Ga", "P", "Ga", "P", "Ga", "P", "Ga", "P", "Ga", "P", "Ga", "P", "Ga", "P", "Ga", "P", "Ga", "P", "Ga", "P", "Ga", "P", "Ga", "P", "Ga", "P", "Ga", "P", "Ga", "P", "Ga", "P", "Ga", "P", "Ga", "P", "Ga", "P", "Ga", "P", "Ga", "P", "P", "P", "P", "Ga", "P", "Ga", "Ga", "Ga", "Ga", "Ga", "P", "P", "Ga", "Ga", "P", "P", "Ga", "Ga", "P", "P", "P", "Ga", "Ga", "P", "Pt", "Pt", "Pt", "Pt", "Pt", "Pt", "Pt", "Ga", "Ga", "Ga", "Ga", "Ga", "Ga", "Ga", "Ga", "Ga", "Pt", "Pt", "Pt", "Pt", "Pt", "Pt", "Ga", "Ga", "Ga", "Ga", "Ga", "Ga", "Ga", "Ga", "Ga", "Pt", "Pt", "Pt", "Pt", "Pt", "Pt", "Ga", "Ga", "Ga", "Ga", "Ga", "Ga", "Ga", "Ga", "Ga"], "cartesian_positions_angstrom": [[-6.57, 7.546, -18.207], [2.519, 5.706, -18.212], [-0.958, 3.249, -18.191], [-3.947, 3.795, -18.221], [-3.633, 6.727, -18.12], [-9.996, 5.082, -18.079], [-1.806, 7.846, -16.887], [-2.733, 1.94, -16.853], [0.732, 4.395, -16.784], [-8.123, 5.882, -16.684], [-4.741, 8.578, -16.501], [-7.761, 9.387, -16.484], [0.438, 1.476, -16.501], [-2.108, 4.962, -16.478], [-5.068, 5.532, -16.386], [-6.623, 7.373, -15.427], [-6.722, 4.021, -15.233], [-0.476, 6.32, -15.217], [2.356, 5.77, -15.179], [-9.569, 8.304, -15.155], [-3.785, 3.664, -15.146], [-1.923, 2.442, -14.085], [-0.013, 4.106, -14.038], [-2.194, 7.437, -13.918], [-3.82, 5.613, -13.538], [-9.603, 6.743, -13.436], [-7.643, 10.815, -13.412], [-5.831, 6.85, -13.328], [-7.677, 5.393, -13.296], [-1.864, 8.25, -11.681], [-1.954, 2.796, -11.663], [0.044, 4.039, -11.621], [-3.814, 4.226, -11.578], [-9.655, 8.083, -11.478], [-7.759, 9.503, -11.495], [-5.797, 8.206, -11.441], [-7.708, 4.051, -11.408], [-1.881, 6.849, -9.726], [-1.93, 1.386, -9.729], [0.021, 5.463, -9.718], [-5.787, 6.814, -9.552], [-9.632, 6.771, -9.545], [-3.825, 5.502, -9.623], [-7.729, 10.909, -9.606], [-7.695, 5.442, -9.533], [-1.922, 2.732, -7.764], [-1.89, 8.173, -7.75], [-9.646, 8.182, -7.675], [-5.785, 8.19, -7.66], [0.002, 4.103, -7.754], [-3.833, 4.108, -7.713], [-7.723, 9.541, -7.68], [-7.69, 4.059, -7.645], [-7.7, 5.455, -5.76], [-5.776, 6.807, -5.759], [-3.839, 5.454, -5.779], [-1.914, 6.819, -5.8], [-0.009, 0.013, -5.769], [-9.635, 6.809, -5.764], [0.002, 5.448, -5.799], [-1.93, 1.376, -5.808], [-5.781, 8.175, -3.854], [-7.708, 4.088, -3.854], [-5.781, 2.725, -3.854], [-3.854, 4.088, -3.854], [1.927, 2.725, -3.854], [-7.708, 9.538, -3.854], [-1.927, 2.725, -3.854], [0.0, 4.088, -3.854], [-7.708, 5.45, -1.927], [-5.781, 6.812, -1.927], [-3.854, 5.45, -1.927], [-1.927, 6.812, -1.927], [0.0, 0.0, -1.927], [-9.634, 6.812, -1.927], [0.0, 5.45, -1.927], [-1.927, 1.362, -1.927], [-5.781, 8.175, 0.0], [-7.708, 4.088, 0.0], [-1.927, 8.175, 0.0], [-3.854, 4.088, 0.0], [1.927, 2.725, 0.0], [-7.708, 9.538, 0.0], [-1.927, 2.725, 0.0], [0.0, 4.088, 0.0], [-7.708, 5.45, 1.927], [-5.781, 6.812, 1.927], [-3.854, 5.45, 1.927], [-1.927, 6.812, 1.927], [0.0, 0.0, 1.927], [-9.634, 6.812, 1.927], [0.0, 5.45, 1.927], [-1.927, 1.362, 1.927], [-5.781, 8.175, 3.854], [-7.708, 4.088, 3.854], [-5.781, 2.725, 3.854], [-3.854, 4.088, 3.854], [1.927, 2.725, 3.854], [-7.708, 9.538, 3.854], [-1.927, 2.725, 3.854], [0.0, 4.088, 3.854], [-7.733, 5.467, 5.755], [-5.78, 6.776, 5.734], [-3.84, 5.434, 5.783], [-1.916, 6.788, 5.752], [-0.019, 0.014, 5.766], [-9.658, 6.826, 5.792], [0.016, 5.433, 5.827], [-1.93, 1.385, 5.826], [-7.734, 4.06, 7.633], [-7.724, 9.504, 7.644], [-3.849, 4.079, 7.722], [-5.806, 8.168, 7.604], [0.017, 4.108, 7.83], [-1.934, 8.199, 7.621], [-9.646, 8.152, 7.759], [-1.903, 2.743, 7.792], [-7.754, 5.401, 9.548], [-7.698, 10.792, 9.584], [-5.837, 6.811, 9.5], [-1.977, 6.848, 9.516], [-3.885, 5.486, 9.622], [-0.042, 5.548, 9.754], [-9.652, 6.772, 9.676], [-1.863, 1.321, 9.718], [-1.829, 8.093, 11.477], [-6.013, 7.98, 11.52], [-7.703, 9.589, 11.608], [-7.448, 4.258, 11.661], [-4.112, 4.385, 11.697], [-9.307, 7.76, 11.849], [-1.36, 1.901, 11.974], [-0.38, 5.154, 12.099], [-5.838, 5.696, 12.681], [-2.261, 3.96, 13.01], [-8.52, 5.705, 13.225], [-11.348, 5.814, 13.235], [-4.352, 8.083, 13.315], [0.531, 3.355, 13.352], [-1.667, 6.671, 13.501], [-3.845, 5.725, 14.328], [-3.706, 2.533, 14.466], [2.342, 4.618, 14.597], [-6.0, 9.535, 14.642], [-9.541, 7.289, 14.856], [-0.909, 2.157, 14.929], [-6.762, 6.434, 14.898], [-0.404, 5.124, 15.056], [-2.578, 8.571, 14.974], [-2.318, 3.987, 16.231], [-4.809, 7.784, 16.23], [-7.765, 8.411, 16.221], [-5.191, 4.81, 16.256], [-11.201, 5.834, 16.285], [1.215, 6.448, 16.35], [-9.562, 7.047, 17.7], [-0.703, 5.164, 17.809], [-3.181, 8.936, 17.709], [-4.054, 2.833, 17.645], [-6.398, 6.599, 17.809], [2.436, 4.628, 17.694], [-0.857, 2.288, 17.806], [-3.424, 5.986, 17.718], [-5.945, 9.626, 17.775], [1.169, 6.479, 19.221], [-5.261, 4.666, 19.237], [-7.792, 8.345, 19.188], [0.786, 3.474, 19.231], [-1.796, 7.123, 19.235], [-8.169, 5.364, 19.255], [-1.018, 2.212, 20.632], [-3.637, 5.872, 20.685], [-6.134, 9.494, 20.678], [-6.94, 3.475, 20.747], [-9.415, 7.17, 20.75], [-0.438, 5.351, 20.797], [-3.864, 2.956, 20.674], [-6.43, 6.583, 20.782], [2.622, 4.784, 20.702]]}, "structure_relaxed_in_r2scan": {"lattice_angstrom": [[3.854, 5.45, 0.0], [-11.561, 5.45, 0.0], [1.74, 0.228, 40.314]], "species": ["Pt", "Pt", "Pt", "Pt", "Pt", "Pt", "Ga", "Ga", "Ga", "Ga", "Ga", "Ga", "Ga", "Ga", "Ga", "Pt", "Pt", "Pt", "Pt", "Pt", "Pt", "P", "Ga", "P", "Ga", "P", "Ga", "P", "Ga", "Ga", "Ga", "P", "P", "Ga", "P", "Ga", "P", "P", "P", "Ga", "P", "P", "Ga", "Ga", "Ga", "Ga", "Ga", "Ga", "Ga", "P", "P", "P", "P", "Ga", "P", "Ga", "P", "Ga", "P", "Ga", "P", "Ga", "P", "Ga", "P", "Ga", "P", "Ga", "P", "Ga", "P", "Ga", "P", "Ga", "P", "Ga", "P", "Ga", "P", "Ga", "P", "Ga", "P", "Ga", "P", "Ga", "P", "Ga", "P", "Ga", "P", "Ga", "P", "Ga", "P", "Ga", "P", "Ga", "P", "Ga", "P", "Ga", "P", "Ga", "P", "Ga", "P", "Ga", "P", "P", "P", "P", "Ga", "P", "Ga", "Ga", "Ga", "Ga", "Ga", "P", "P", "Ga", "Ga", "P", "P", "Ga", "Ga", "P", "P", "P", "Ga", "Ga", "P", "Pt", "Pt", "Pt", "Pt", "Pt", "Pt", "Pt", "Ga", "Ga", "Ga", "Ga", "Ga", "Ga", "Ga", "Ga", "Ga", "Pt", "Pt", "Pt", "Pt", "Pt", "Pt", "Ga", "Ga", "Ga", "Ga", "Ga", "Ga", "Ga", "Ga", "Ga", "Pt", "Pt", "Pt", "Pt", "Pt", "Pt", "Ga", "Ga", "Ga", "Ga", "Ga", "Ga", "Ga", "Ga", "Ga"], "cartesian_positions_angstrom": [[-6.581, 7.648, -18.17], [2.55, 5.693, -18.194], [-0.933, 3.315, -18.189], [-3.903, 3.742, -18.228], [-3.695, 6.745, -18.016], [-9.918, 5.184, -18.004], [-1.757, 7.844, -16.932], [-2.707, 1.944, -16.867], [0.703, 4.47, -16.736], [-7.932, 5.849, -16.708], [-4.777, 8.632, -16.48], [-7.804, 9.446, -16.555], [0.467, 1.55, -16.503], [-2.145, 5.019, -16.497], [-5.099, 5.617, -16.268], [-6.688, 7.54, -15.33], [-6.69, 3.955, -15.215], [-0.493, 6.35, -15.186], [2.357, 5.817, -15.203], [-9.563, 8.373, -15.091], [-3.79, 3.678, -15.164], [-1.973, 2.435, -14.099], [-0.069, 4.107, -14.063], [-2.188, 7.422, -13.877], [-3.808, 5.606, -13.531], [-9.6, 6.684, -13.483], [-7.622, 10.707, -13.486], [-5.838, 6.799, -13.324], [-7.688, 5.32, -13.314], [-1.865, 8.247, -11.658], [-1.958, 2.784, -11.668], [0.04, 4.034, -11.645], [-3.818, 4.222, -11.567], [-9.651, 8.059, -11.526], [-7.752, 9.474, -11.51], [-5.812, 8.161, -11.433], [-7.728, 4.018, -11.4], [-1.887, 6.84, -9.721], [-1.939, 1.372, -9.74], [0.012, 5.445, -9.726], [-5.797, 6.79, -9.545], [-9.642, 6.766, -9.58], [-3.83, 5.495, -9.613], [-7.736, 10.896, -9.628], [-7.715, 5.428, -9.539], [-1.926, 2.72, -7.77], [-1.896, 8.166, -7.746], [-9.652, 8.173, -7.694], [-5.794, 8.177, -7.66], [-0.002, 4.096, -7.764], [-3.835, 4.101, -7.714], [-7.726, 9.537, -7.698], [-7.699, 4.053, -7.652], [-7.707, 5.448, -5.763], [-5.78, 6.802, -5.756], [-3.841, 5.448, -5.781], [-1.915, 6.816, -5.797], [-0.012, 0.004, -5.778], [-9.639, 6.809, -5.772], [0.001, 5.44, -5.805], [-1.931, 1.373, -5.809], [-5.781, 8.175, -3.854], [-7.708, 4.088, -3.854], [-5.781, 2.725, -3.854], [-3.854, 4.088, -3.854], [1.927, 2.725, -3.854], [-7.708, 9.538, -3.854], [-1.927, 2.725, -3.854], [0.0, 4.088, -3.854], [-7.708, 5.45, -1.927], [-5.781, 6.812, -1.927], [-3.854, 5.45, -1.927], [-1.927, 6.812, -1.927], [0.0, 0.0, -1.927], [-9.634, 6.812, -1.927], [0.0, 5.45, -1.927], [-1.927, 1.362, -1.927], [-5.781, 8.175, 0.0], [-7.708, 4.088, 0.0], [-1.927, 8.175, 0.0], [-3.854, 4.088, 0.0], [1.927, 2.725, 0.0], [-7.708, 9.538, 0.0], [-1.927, 2.725, 0.0], [0.0, 4.088, 0.0], [-7.708, 5.45, 1.927], [-5.781, 6.812, 1.927], [-3.854, 5.45, 1.927], [-1.927, 6.812, 1.927], [0.0, 0.0, 1.927], [-9.634, 6.812, 1.927], [0.0, 5.45, 1.927], [-1.927, 1.362, 1.927], [-5.781, 8.175, 3.854], [-7.708, 4.088, 3.854], [-5.781, 2.725, 3.854], [-3.854, 4.088, 3.854], [1.927, 2.725, 3.854], [-7.708, 9.538, 3.854], [-1.927, 2.725, 3.854], [0.0, 4.088, 3.854], [-7.727, 5.46, 5.764], [-5.774, 6.781, 5.74], [-3.832, 5.439, 5.779], [-1.905, 6.795, 5.751], [-0.011, 0.007, 5.772], [-9.647, 6.824, 5.794], [0.023, 5.43, 5.826], [-1.921, 1.383, 5.824], [-7.723, 4.052, 7.65], [-7.709, 9.513, 7.666], [-3.832, 4.088, 7.714], [-5.8, 8.16, 7.622], [0.033, 4.093, 7.818], [-1.915, 8.208, 7.614], [-9.624, 8.14, 7.764], [-1.895, 2.739, 7.786], [-7.718, 5.364, 9.59], [-7.686, 10.811, 9.609], [-5.817, 6.792, 9.515], [-1.934, 6.84, 9.488], [-3.844, 5.492, 9.612], [-0.012, 5.515, 9.737], [-9.613, 6.757, 9.686], [-1.862, 1.346, 9.727], [-1.722, 8.088, 11.44], [-6.015, 7.983, 11.53], [-7.723, 9.578, 11.62], [-7.396, 4.213, 11.732], [-4.064, 4.394, 11.675], [-9.331, 7.757, 11.856], [-1.355, 1.911, 11.984], [-0.367, 5.141, 12.08], [-5.792, 5.708, 12.674], [-2.268, 3.961, 13.078], [-8.514, 5.71, 13.22], [-11.369, 5.814, 13.247], [-4.426, 8.152, 13.386], [0.496, 3.341, 13.335], [-1.633, 6.655, 13.459], [-3.824, 5.786, 14.375], [-3.761, 2.573, 14.493], [2.32, 4.61, 14.608], [-6.029, 9.583, 14.694], [-9.564, 7.301, 14.826], [-0.946, 2.158, 14.937], [-6.72, 6.45, 14.868], [-0.4, 5.077, 15.046], [-2.605, 8.569, 14.996], [-2.316, 4.028, 16.237], [-4.813, 7.824, 16.258], [-7.775, 8.355, 16.22], [-5.194, 4.812, 16.26], [-11.192, 5.817, 16.246], [1.162, 6.47, 16.325], [-9.576, 7.039, 17.699], [-0.705, 5.185, 17.81], [-3.179, 8.95, 17.739], [-4.052, 2.854, 17.662], [-6.451, 6.594, 17.76], [2.438, 4.645, 17.685], [-0.884, 2.296, 17.772], [-3.444, 6.032, 17.74], [-5.96, 9.644, 17.78], [1.173, 6.439, 19.196], [-5.268, 4.722, 19.225], [-7.794, 8.4, 19.17], [0.793, 3.405, 19.214], [-1.794, 7.137, 19.281], [-8.186, 5.392, 19.263], [-0.998, 2.165, 20.605], [-3.647, 5.881, 20.713], [-6.131, 9.529, 20.659], [-6.951, 3.506, 20.736], [-9.422, 7.171, 20.743], [-0.482, 5.368, 20.785], [-3.861, 2.969, 20.616], [-6.439, 6.628, 20.762], [2.597, 4.78, 20.7]]}}, {"contact_face": "(01-11)", "contact_strains_percent": [4.8, -1.7], "area_angstrom2": 84.0, "formula": "Ga99P56Pt30", "electron_barrier_eV": 1.38, "hole_barrier_eV": 0.86, "interface_energy_J_per_m2": 1.03, "k_mesh": [4, 2, 1], "largest_force_eV_per_angstrom": 0.093, "relaxation_settled": true, "thickest_mixed_layer_angstrom": 0.0, "contact_atoms": 74, "contact_atoms_over_3.6_angstrom_from_the_semiconductors": 48, "structure_from_the_learned_potential": {"lattice_angstrom": [[3.854, 5.45, 0.0], [-11.561, 5.45, 0.0], [3.093, -4.311, 41.385]], "species": ["Ga", "Ga", "Ga", "Ga", "Ga", "Ga", "Pt", "Pt", "Ga", "Pt", "Ga", "Pt", "Ga", "Pt", "Pt", "Ga", "Ga", "P", "Ga", "Ga", "Ga", "P", "P", "Ga", "P", "Ga", "P", "P", "P", "P", "Ga", "Ga", "Ga", "Ga", "Ga", "Ga", "Ga", "P", "P", "P", "P", "Ga", "P", "Ga", "P", "Ga", "P", "Ga", "P", "Ga", "P", "Ga", "P", "Ga", "P", "Ga", "P", "Ga", "P", "Ga", "P", "Ga", "P", "Ga", "P", "Ga", "P", "Ga", "P", "Ga", "P", "Ga", "P", "Ga", "P", "Ga", "P", "Ga", "P", "Ga", "P", "Ga", "P", "Ga", "P", "Ga", "P", "Ga", "P", "Ga", "P", "Ga", "P", "Ga", "P", "Ga", "P", "P", "P", "P", "P", "Ga", "Ga", "Ga", "Ga", "Ga", "P", "P", "Ga", "Ga", "P", "Ga", "P", "P", "Ga", "Ga", "Ga", "P", "P", "Ga", "P", "Ga", "P", "P", "P", "Ga", "Ga", "P", "Ga", "Ga", "Pt", "Pt", "Ga", "Pt", "Ga", "Ga", "Pt", "Ga", "Pt", "Pt", "Ga", "Ga", "Ga", "Ga", "Ga", "Ga", "Pt", "Pt", "Pt", "Ga", "Ga", "Ga", "Pt", "Pt", "Pt", "Ga", "Ga", "Ga", "Ga", "Ga", "Ga", "Pt", "Pt", "Pt", "Ga", "Ga", "Ga", "Pt", "Pt", "Pt", "Ga", "Ga", "Ga", "Ga", "Ga", "Ga", "Pt", "Pt", "Pt", "Ga", "Ga", "Ga", "Pt", "Pt", "Pt"], "cartesian_positions_angstrom": [[-2.545, 5.887, -16.124], [-5.115, 9.623, -16.0], [0.106, 2.189, -15.981], [2.097, 4.122, -14.738], [-4.242, 2.28, -14.712], [-6.491, 5.528, -14.517], [-6.611, 8.099, -14.226], [-4.131, 4.764, -14.246], [-1.476, 3.945, -14.266], [-1.749, 1.301, -14.107], [-4.093, 7.551, -14.008], [-8.533, 4.572, -13.58], [-8.659, 7.017, -13.487], [-2.003, 6.339, -13.557], [0.633, 2.61, -13.47], [-7.208, 10.876, -13.482], [0.3, 5.542, -13.011], [-3.858, 4.089, -11.93], [-1.962, 2.557, -11.756], [-1.889, 8.069, -11.713], [-5.896, 8.253, -11.616], [-7.68, 4.004, -11.47], [-7.704, 9.706, -11.431], [-9.59, 8.346, -11.258], [-0.042, 4.04, -11.276], [-3.838, 5.42, -9.867], [-5.78, 6.778, -9.756], [-1.928, 6.812, -9.679], [-1.944, 1.404, -9.655], [-9.576, 6.802, -9.533], [-7.674, 5.41, -9.612], [-7.707, 10.997, -9.52], [-0.01, 5.514, -9.438], [-5.761, 8.145, -7.777], [-1.925, 8.163, -7.735], [-1.95, 2.776, -7.728], [-9.6, 8.194, -7.64], [-3.875, 4.121, -7.822], [-7.698, 4.066, -7.688], [-7.68, 9.547, -7.674], [0.013, 4.077, -7.61], [-7.699, 5.442, -5.776], [-5.778, 6.81, -5.81], [-3.855, 5.439, -5.826], [-1.927, 6.817, -5.788], [0.006, 0.013, -5.761], [-9.622, 6.805, -5.751], [0.002, 5.476, -5.735], [-1.927, 1.383, -5.801], [-5.781, 8.175, -3.854], [-7.708, 4.088, -3.854], [-5.781, 2.725, -3.854], [-3.854, 4.088, -3.854], [1.927, 2.725, -3.854], [-7.708, 9.538, -3.854], [-1.927, 2.725, -3.854], [0.0, 4.088, -3.854], [-7.708, 5.45, -1.927], [-5.781, 6.812, -1.927], [-3.854, 5.45, -1.927], [-1.927, 6.812, -1.927], [0.0, 0.0, -1.927], [-9.634, 6.812, -1.927], [0.0, 5.45, -1.927], [-1.927, 1.362, -1.927], [-5.781, 8.175, 0.0], [-7.708, 4.088, 0.0], [-1.927, 8.175, 0.0], [-3.854, 4.088, 0.0], [1.927, 2.725, 0.0], [-7.708, 9.538, 0.0], [-1.927, 2.725, 0.0], [0.0, 4.088, 0.0], [-7.708, 5.45, 1.927], [-5.781, 6.812, 1.927], [-3.854, 5.45, 1.927], [-1.927, 6.812, 1.927], [0.0, 0.0, 1.927], [-9.634, 6.812, 1.927], [0.0, 5.45, 1.927], [-1.927, 1.362, 1.927], [-5.781, 8.175, 3.854], [-7.708, 4.088, 3.854], [-5.781, 2.725, 3.854], [-3.854, 4.088, 3.854], [1.927, 2.725, 3.854], [-7.708, 9.538, 3.854], [-1.927, 2.725, 3.854], [0.0, 4.088, 3.854], [-7.711, 5.459, 5.752], [-5.784, 6.805, 5.757], [-3.856, 5.439, 5.794], [-1.923, 6.789, 5.758], [-0.01, 0.005, 5.786], [-9.64, 6.813, 5.762], [0.002, 5.429, 5.818], [-1.936, 1.368, 5.807], [-7.701, 4.062, 7.636], [-7.718, 9.556, 7.725], [-3.868, 4.083, 7.738], [-0.007, 4.08, 7.79], [-5.791, 8.186, 7.658], [-9.639, 8.186, 7.672], [-1.919, 8.145, 7.672], [-1.944, 2.718, 7.76], [-7.697, 5.449, 9.517], [-9.624, 6.799, 9.557], [-5.792, 6.814, 9.562], [-7.728, 10.943, 9.66], [-3.868, 5.433, 9.692], [-1.924, 6.764, 9.582], [-0.004, 5.417, 9.783], [-1.962, 1.371, 9.72], [-7.689, 3.997, 11.361], [-5.862, 8.281, 11.389], [-9.645, 8.204, 11.42], [-1.874, 8.135, 11.469], [-7.768, 9.62, 11.61], [-3.876, 4.092, 11.674], [-1.938, 2.725, 11.664], [0.002, 4.035, 11.788], [-7.615, 5.441, 13.124], [-1.754, 6.597, 13.229], [-5.82, 6.923, 13.268], [-9.592, 6.829, 13.32], [-3.897, 5.567, 13.582], [-7.664, 10.843, 13.682], [-1.836, 1.589, 13.796], [0.048, 4.04, 14.308], [-2.634, 7.812, 14.967], [-0.067, 6.57, 15.013], [-9.299, 8.267, 15.21], [-6.683, 7.53, 15.402], [-6.64, 4.805, 15.454], [-8.95, 5.769, 15.517], [-4.257, 3.73, 15.622], [-1.78, 2.979, 15.746], [1.909, 5.23, 15.868], [-7.125, 9.953, 16.068], [-4.235, 6.3, 16.211], [-1.777, 5.437, 16.501], [0.421, 1.851, 16.547], [-4.402, 8.87, 16.715], [0.334, 6.894, 17.687], [-8.703, 8.598, 17.741], [-6.013, 5.091, 17.908], [-6.21, 7.736, 18.131], [2.761, 5.921, 18.136], [-3.534, 4.011, 18.122], [-6.438, 10.301, 18.591], [-1.203, 3.092, 18.476], [-3.754, 6.676, 18.662], [-3.9, 9.298, 19.201], [1.13, 2.058, 19.148], [-1.362, 5.699, 19.136], [-7.894, 6.533, 19.536], [1.107, 4.706, 19.532], [-5.266, 2.882, 19.547], [-5.716, 8.051, 20.712], [-0.614, 0.829, 20.717], [-3.15, 4.425, 20.736], [-9.652, 5.289, 21.025], [-0.694, 3.484, 21.061], [-3.251, 7.067, 21.141], [-9.831, 7.887, 21.6], [-0.811, 6.091, 21.586], [-7.235, 4.254, 21.631], [-7.395, 6.88, 22.125], [1.596, 5.045, 22.112], [-4.834, 3.246, 22.148], [-7.505, 9.537, 22.394], [-2.355, 2.271, 22.472], [-4.919, 5.886, 22.56], [-9.17, 5.587, 23.621], [-0.234, 3.838, 23.647], [-2.778, 7.396, 23.702], [-9.284, 8.288, 24.056], [-0.273, 6.457, 24.03], [-6.705, 4.652, 24.075], [2.063, 5.392, 24.675], [-4.343, 3.553, 24.738], [-6.907, 7.236, 24.679], [-7.013, 9.782, 24.932], [-1.858, 2.54, 25.003], [-4.482, 6.178, 25.19]]}, "structure_relaxed_in_r2scan": {"lattice_angstrom": [[3.854, 5.45, 0.0], [-11.561, 5.45, 0.0], [3.107, -4.252, 41.385]], "species": ["Ga", "Ga", "Ga", "Ga", "Ga", "Ga", "Pt", "Pt", "Ga", "Pt", "Ga", "Pt", "Ga", "Pt", "Pt", "Ga", "Ga", "P", "Ga", "Ga", "Ga", "P", "P", "Ga", "P", "Ga", "P", "P", "P", "P", "Ga", "Ga", "Ga", "Ga", "Ga", "Ga", "Ga", "P", "P", "P", "P", "Ga", "P", "Ga", "P", "Ga", "P", "Ga", "P", "Ga", "P", "Ga", "P", "Ga", "P", "Ga", "P", "Ga", "P", "Ga", "P", "Ga", "P", "Ga", "P", "Ga", "P", "Ga", "P", "Ga", "P", "Ga", "P", "Ga", "P", "Ga", "P", "Ga", "P", "Ga", "P", "Ga", "P", "Ga", "P", "Ga", "P", "Ga", "P", "Ga", "P", "Ga", "P", "Ga", "P", "Ga", "P", "P", "P", "P", "P", "Ga", "Ga", "Ga", "Ga", "Ga", "P", "P", "Ga", "Ga", "P", "Ga", "P", "P", "Ga", "Ga", "Ga", "P", "P", "Ga", "P", "Ga", "P", "P", "P", "Ga", "Ga", "P", "Ga", "Ga", "Pt", "Pt", "Ga", "Pt", "Ga", "Ga", "Pt", "Ga", "Pt", "Pt", "Ga", "Ga", "Ga", "Ga", "Ga", "Ga", "Pt", "Pt", "Pt", "Ga", "Ga", "Ga", "Pt", "Pt", "Pt", "Ga", "Ga", "Ga", "Ga", "Ga", "Ga", "Pt", "Pt", "Pt", "Ga", "Ga", "Ga", "Pt", "Pt", "Pt", "Ga", "Ga", "Ga", "Ga", "Ga", "Ga", "Pt", "Pt", "Pt", "Ga", "Ga", "Ga", "Pt", "Pt", "Pt"], "cartesian_positions_angstrom": [[-2.53, 5.868, -16.102], [-5.111, 9.596, -15.963], [0.141, 2.158, -15.952], [2.041, 4.159, -14.765], [-4.262, 2.247, -14.74], [-6.524, 5.465, -14.621], [-6.54, 8.067, -14.284], [-4.15, 4.722, -14.256], [-1.494, 3.933, -14.265], [-1.748, 1.332, -14.102], [-4.142, 7.441, -13.913], [-8.558, 4.6, -13.515], [-8.624, 7.044, -13.549], [-2.014, 6.317, -13.51], [0.662, 2.589, -13.455], [-7.242, 10.887, -13.474], [0.298, 5.54, -13.046], [-3.869, 4.082, -11.927], [-1.971, 2.564, -11.766], [-1.904, 8.064, -11.716], [-5.912, 8.236, -11.672], [-7.681, 3.992, -11.433], [-7.706, 9.708, -11.425], [-9.601, 8.367, -11.252], [-0.051, 4.06, -11.292], [-3.842, 5.412, -9.87], [-5.772, 6.796, -9.764], [-1.937, 6.815, -9.666], [-1.946, 1.422, -9.652], [-9.579, 6.806, -9.538], [-7.663, 5.427, -9.608], [-7.719, 11.003, -9.518], [-0.009, 5.529, -9.438], [-5.759, 8.152, -7.787], [-1.931, 8.169, -7.732], [-1.955, 2.782, -7.726], [-9.602, 8.199, -7.644], [-3.88, 4.124, -7.818], [-7.7, 4.08, -7.689], [-7.679, 9.552, -7.676], [0.013, 4.084, -7.62], [-7.696, 5.444, -5.774], [-5.78, 6.822, -5.812], [-3.863, 5.442, -5.826], [-1.932, 6.819, -5.789], [0.005, 0.011, -5.762], [-9.621, 6.808, -5.755], [0.001, 5.477, -5.739], [-1.926, 1.385, -5.8], [-5.781, 8.175, -3.854], [-7.708, 4.088, -3.854], [-5.781, 2.725, -3.854], [-3.854, 4.088, -3.854], [1.927, 2.725, -3.854], [-7.708, 9.538, -3.854], [-1.927, 2.725, -3.854], [0.0, 4.088, -3.854], [-7.708, 5.45, -1.927], [-5.781, 6.812, -1.927], [-3.854, 5.45, -1.927], [-1.927, 6.812, -1.927], [0.0, 0.0, -1.927], [-9.634, 6.812, -1.927], [0.0, 5.45, -1.927], [-1.927, 1.362, -1.927], [-5.781, 8.175, 0.0], [-7.708, 4.088, 0.0], [-1.927, 8.175, 0.0], [-3.854, 4.088, 0.0], [1.927, 2.725, 0.0], [-7.708, 9.538, 0.0], [-1.927, 2.725, 0.0], [0.0, 4.088, 0.0], [-7.708, 5.45, 1.927], [-5.781, 6.812, 1.927], [-3.854, 5.45, 1.927], [-1.927, 6.812, 1.927], [0.0, 0.0, 1.927], [-9.634, 6.812, 1.927], [0.0, 5.45, 1.927], [-1.927, 1.362, 1.927], [-5.781, 8.175, 3.854], [-7.708, 4.088, 3.854], [-5.781, 2.725, 3.854], [-3.854, 4.088, 3.854], [1.927, 2.725, 3.854], [-7.708, 9.538, 3.854], [-1.927, 2.725, 3.854], [0.0, 4.088, 3.854], [-7.712, 5.454, 5.758], [-5.784, 6.806, 5.757], [-3.858, 5.438, 5.792], [-1.926, 6.792, 5.761], [-0.013, 0.0, 5.788], [-9.642, 6.811, 5.765], [-0.002, 5.427, 5.818], [-1.937, 1.367, 5.804], [-7.706, 4.063, 7.646], [-7.722, 9.551, 7.724], [-3.874, 4.082, 7.732], [-0.012, 4.076, 7.784], [-5.795, 8.179, 7.66], [-9.645, 8.18, 7.675], [-1.925, 8.143, 7.678], [-1.952, 2.715, 7.757], [-7.705, 5.444, 9.536], [-9.634, 6.795, 9.565], [-5.8, 6.816, 9.567], [-7.744, 10.938, 9.656], [-3.874, 5.436, 9.684], [-1.929, 6.767, 9.589], [-0.016, 5.406, 9.778], [-1.976, 1.366, 9.711], [-7.7, 3.992, 11.38], [-5.878, 8.278, 11.394], [-9.648, 8.198, 11.428], [-1.887, 8.12, 11.487], [-7.779, 9.624, 11.607], [-3.892, 4.088, 11.642], [-1.955, 2.718, 11.659], [-0.015, 4.028, 11.781], [-7.645, 5.451, 13.136], [-1.809, 6.585, 13.244], [-5.838, 6.925, 13.267], [-9.612, 6.804, 13.326], [-3.942, 5.522, 13.59], [-7.684, 10.831, 13.703], [-1.883, 1.58, 13.784], [0.022, 4.052, 14.321], [-2.613, 7.773, 15.042], [-0.097, 6.532, 15.006], [-9.313, 8.282, 15.194], [-6.668, 7.544, 15.405], [-6.642, 4.794, 15.436], [-8.94, 5.788, 15.562], [-4.258, 3.729, 15.547], [-1.814, 2.976, 15.694], [1.889, 5.212, 15.891], [-7.122, 9.962, 16.072], [-4.254, 6.284, 16.299], [-1.797, 5.436, 16.544], [0.42, 1.883, 16.576], [-4.38, 8.852, 16.724], [0.3, 6.868, 17.639], [-8.706, 8.612, 17.742], [-5.976, 5.091, 17.908], [-6.242, 7.736, 18.079], [2.75, 5.93, 18.114], [-3.492, 3.947, 18.031], [-6.435, 10.317, 18.574], [-1.25, 3.03, 18.6], [-3.659, 6.721, 18.672], [-3.852, 9.315, 19.182], [1.129, 2.092, 19.169], [-1.337, 5.688, 19.154], [-7.893, 6.538, 19.535], [1.104, 4.731, 19.547], [-5.208, 2.882, 19.57], [-5.714, 8.046, 20.658], [-0.593, 0.819, 20.701], [-3.137, 4.422, 20.713], [-9.638, 5.262, 20.991], [-0.682, 3.498, 21.102], [-3.249, 7.068, 21.151], [-9.822, 7.892, 21.603], [-0.817, 6.103, 21.607], [-7.247, 4.241, 21.632], [-7.4, 6.908, 22.11], [1.608, 5.075, 22.12], [-4.822, 3.26, 22.177], [-7.482, 9.546, 22.403], [-2.341, 2.28, 22.497], [-4.911, 5.888, 22.572], [-9.169, 5.629, 23.596], [-0.204, 3.863, 23.646], [-2.775, 7.405, 23.696], [-9.279, 8.322, 24.061], [-0.265, 6.462, 24.062], [-6.723, 4.692, 24.064], [2.141, 5.454, 24.613], [-4.305, 3.603, 24.691], [-6.845, 7.296, 24.608], [-6.983, 9.826, 24.931], [-1.796, 2.566, 25.03], [-4.459, 6.214, 25.271]]}}, {"contact_face": "(01-11)", "contact_strains_percent": [1.0, -4.4], "area_angstrom2": 105.0, "formula": "Ga118P70Pt32", "electron_barrier_eV": 1.47, "hole_barrier_eV": 0.76, "interface_energy_J_per_m2": 1.02, "k_mesh": [4, 2, 1], "largest_force_eV_per_angstrom": 0.048, "relaxation_settled": true, "thickest_mixed_layer_angstrom": 0.0, "contact_atoms": 80, "contact_atoms_over_3.6_angstrom_from_the_semiconductors": 53, "structure_from_the_learned_potential": {"lattice_angstrom": [[3.854, 5.45, 0.0], [-11.561, 10.9, 0.0], [-2.648, 5.14, 39.796]], "species": ["Ga", "Ga", "Ga", "Ga", "Ga", "Ga", "Ga", "Ga", "Pt", "Pt", "Pt", "Ga", "Pt", "Ga", "Pt", "Pt", "Pt", "Ga", "Ga", "Ga", "Pt", "Ga", "Ga", "Ga", "Ga", "P", "P", "P", "P", "Ga", "P", "Ga", "Ga", "Ga", "P", "Ga", "Ga", "Ga", "P", "Ga", "Ga", "P", "P", "P", "P", "P", "Ga", "P", "P", "P", "Ga", "Ga", "Ga", "Ga", "Ga", "Ga", "Ga", "Ga", "Ga", "P", "P", "P", "P", "P", "Ga", "P", "Ga", "P", "Ga", "P", "Ga", "P", "Ga", "P", "Ga", "P", "Ga", "P", "Ga", "P", "Ga", "P", "Ga", "P", "Ga", "P", "Ga", "P", "Ga", "P", "Ga", "P", "Ga", "P", "Ga", "P", "Ga", "P", "Ga", "P", "Ga", "P", "Ga", "P", "Ga", "P", "Ga", "P", "Ga", "P", "Ga", "P", "Ga", "P", "Ga", "P", "Ga", "P", "Ga", "P", "Ga", "P", "Ga", "P", "Ga", "P", "Ga", "P", "Ga", "P", "Ga", "P", "Ga", "P", "P", "P", "P", "P", "P", "Ga", "Ga", "Ga", "Ga", "Ga", "Ga", "Ga", "Ga", "P", "P", "P", "P", "Ga", "Ga", "P", "P", "P", "Ga", "Ga", "P", "P", "Ga", "P", "Ga", "Ga", "Ga", "Ga", "Ga", "Ga", "Ga", "Ga", "Pt", "Pt", "Pt", "Pt", "Ga", "Pt", "Ga", "Pt", "Pt", "Pt", "Ga", "Ga", "Ga", "Ga", "Ga", "Ga", "Ga", "Ga", "Pt", "Pt", "Pt", "Pt", "Ga", "Ga", "Ga", "Ga", "Pt", "Pt", "Pt", "Pt", "Ga", "Ga", "Ga", "Ga", "Ga", "Ga", "Ga", "Ga", "Pt", "Pt", "Pt", "Pt", "Ga", "Ga", "Ga", "Ga", "Pt", "Pt", "Pt", "Pt"], "cartesian_positions_angstrom": [[-10.788, 12.071, -18.351], [-3.124, 9.239, -18.329], [-6.899, 10.669, -18.251], [0.594, 8.063, -18.23], [-6.188, 6.29, -17.302], [-6.246, 13.267, -17.202], [1.477, 3.805, -17.171], [-2.36, 4.983, -17.144], [-0.053, 5.952, -16.934], [-3.781, 7.105, -16.88], [-7.51, 8.574, -16.806], [2.4, 6.609, -16.425], [-7.687, 15.411, -16.284], [-9.115, 10.48, -16.212], [0.948, 1.732, -15.878], [-3.256, 9.776, -15.822], [-6.79, 11.199, -15.684], [-4.422, 12.031, -15.634], [-4.598, 4.939, -15.593], [-1.627, 7.674, -15.549], [-2.881, 2.974, -15.568], [-5.403, 8.49, -15.361], [-8.259, 13.288, -15.302], [-0.492, 3.939, -15.297], [3.659, 5.546, -13.911], [1.684, 6.975, -13.646], [-5.633, 12.053, -13.491], [-9.638, 12.355, -13.491], [-5.696, 6.95, -13.426], [-3.559, 10.712, -13.465], [-1.882, 6.78, -13.36], [-7.744, 10.886, -13.368], [-0.031, 5.381, -13.364], [-3.801, 5.529, -13.28], [-7.723, 15.093, -11.804], [-5.842, 13.651, -11.692], [-1.946, 2.697, -11.584], [-9.626, 13.708, -11.558], [-7.715, 9.47, -11.548], [-5.717, 8.204, -11.489], [-1.883, 8.147, -11.469], [-3.771, 9.524, -11.473], [-3.846, 4.083, -11.472], [-0.02, 4.056, -11.455], [-5.802, 12.286, -9.717], [-9.609, 12.276, -9.674], [-7.687, 16.36, -9.753], [1.929, 6.786, -9.654], [-5.753, 6.838, -9.58], [-1.907, 6.792, -9.556], [-7.708, 10.897, -9.639], [-3.838, 10.959, -9.62], [-3.84, 5.452, -9.564], [0.006, 5.427, -9.558], [-5.787, 13.627, -7.75], [-9.614, 13.619, -7.719], [-1.914, 2.701, -7.712], [-1.93, 8.194, -7.674], [-5.769, 8.204, -7.674], [-7.698, 15.002, -7.787], [-7.71, 9.54, -7.713], [-3.852, 9.574, -7.698], [-3.841, 4.072, -7.668], [0.011, 4.059, -7.662], [-7.705, 10.902, -5.78], [-5.785, 12.276, -5.802], [-3.848, 5.454, -5.764], [-1.926, 6.813, -5.766], [-3.855, 10.919, -5.767], [-5.775, 6.818, -5.769], [-11.552, 10.887, -5.809], [-9.627, 12.26, -5.788], [0.003, 5.45, -5.765], [1.934, 6.798, -5.78], [-5.781, 13.625, -3.854], [-7.708, 9.538, -3.854], [-1.927, 8.175, -3.854], [-3.854, 4.088, -3.854], [-5.781, 8.175, -3.854], [-3.854, 9.538, -3.854], [1.927, 2.725, -3.854], [-7.708, 14.988, -3.854], [-1.927, 2.725, -3.854], [0.0, 4.088, -3.854], [-7.708, 10.9, -1.927], [-5.781, 12.262, -1.927], [-3.854, 5.45, -1.927], [-1.927, 6.812, -1.927], [-3.854, 10.9, -1.927], [-5.781, 6.812, -1.927], [0.0, 0.0, -1.927], [-9.634, 12.262, -1.927], [0.0, 5.45, -1.927], [1.927, 6.812, -1.927], [-5.781, 13.625, 0.0], [-7.708, 9.538, 0.0], [-1.927, 8.175, 0.0], [-3.854, 4.088, 0.0], [-5.781, 8.175, 0.0], [-3.854, 9.538, 0.0], [1.927, 2.725, 0.0], [-7.708, 14.988, 0.0], [-1.927, 2.725, 0.0], [0.0, 4.088, 0.0], [-7.708, 10.9, 1.927], [-5.781, 12.262, 1.927], [-3.854, 5.45, 1.927], [-1.927, 6.812, 1.927], [-3.854, 10.9, 1.927], [-5.781, 6.812, 1.927], [-11.561, 10.9, 1.927], [-9.634, 12.262, 1.927], [0.0, 5.45, 1.927], [1.927, 6.812, 1.927], [-5.781, 13.625, 3.854], [-7.708, 9.538, 3.854], [-1.927, 8.175, 3.854], [-3.854, 4.088, 3.854], [-5.781, 8.175, 3.854], [-3.854, 9.538, 3.854], [1.927, 2.725, 3.854], [-7.708, 14.988, 3.854], [-1.927, 2.725, 3.854], [0.0, 4.088, 3.854], [-7.707, 10.873, 5.785], [-5.782, 12.23, 5.768], [-3.879, 5.45, 5.795], [-1.948, 6.82, 5.802], [-3.839, 10.895, 5.806], [-5.777, 6.838, 5.84], [-11.56, 10.905, 5.76], [-9.63, 12.248, 5.757], [-0.008, 5.48, 5.746], [1.924, 6.825, 5.758], [-0.001, 4.106, 7.631], [-7.691, 14.95, 7.641], [-7.718, 9.467, 7.684], [-3.908, 4.106, 7.746], [-3.84, 9.577, 7.781], [-1.946, 2.79, 7.647], [-9.637, 13.634, 7.658], [-1.964, 8.175, 7.754], [-5.786, 13.554, 7.716], [-5.75, 8.177, 7.833], [-7.7, 16.392, 9.484], [0.004, 5.526, 9.499], [-7.744, 10.811, 9.592], [1.947, 6.821, 9.489], [-9.62, 12.236, 9.539], [-5.803, 12.15, 9.63], [-2.001, 6.746, 9.666], [-3.936, 5.409, 9.746], [-3.795, 10.938, 9.743], [-5.767, 6.927, 9.891], [-7.721, 15.003, 11.339], [0.038, 4.16, 11.347], [-9.649, 13.677, 11.373], [-1.793, 2.663, 11.42], [-3.825, 3.825, 11.518], [-7.954, 9.548, 11.556], [-5.97, 13.468, 11.559], [-3.661, 9.697, 11.759], [-1.963, 7.817, 11.756], [-5.858, 8.339, 11.949], [-8.716, 11.183, 13.207], [0.017, 4.987, 13.574], [-5.18, 10.471, 13.625], [-0.941, 1.916, 13.601], [-7.854, 14.837, 13.675], [-0.916, 9.248, 13.742], [-2.731, 11.005, 13.771], [-6.639, 12.484, 13.869], [-9.928, 13.32, 13.863], [-2.358, 4.207, 14.118], [-4.246, 13.067, 14.158], [-1.683, 6.934, 14.205], [-4.083, 6.271, 14.167], [-5.7, 8.198, 14.55], [2.049, 5.327, 14.971], [-9.552, 9.544, 15.005], [-3.259, 8.958, 15.201], [0.692, 7.545, 15.25], [-10.904, 11.64, 15.41], [-7.195, 10.454, 15.385], [1.398, 3.28, 16.326], [-2.465, 11.537, 16.312], [-6.422, 12.923, 16.435], [-2.418, 4.786, 16.475], [-7.736, 8.229, 16.83], [-7.807, 15.082, 17.05], [-0.076, 5.592, 16.914], [-3.902, 6.936, 16.782], [-9.268, 10.249, 17.466], [2.301, 6.217, 17.458], [-1.552, 7.536, 17.389], [-5.4, 8.91, 17.339], [-3.01, 9.598, 17.831], [-6.853, 10.94, 17.939], [0.826, 1.471, 17.983], [0.828, 8.271, 17.897], [-4.438, 11.739, 18.292], [-8.32, 13.104, 18.429], [-0.603, 3.594, 18.341], [-4.473, 4.985, 18.306], [-7.642, 8.782, 19.43], [-7.661, 15.606, 19.552], [0.069, 6.051, 19.51], [-3.776, 7.439, 19.515], [-9.094, 10.904, 19.948], [2.446, 6.851, 20.018], [-1.355, 8.238, 19.944], [-5.215, 9.527, 19.961], [0.997, 2.083, 20.505], [-2.832, 3.478, 20.453], [-2.84, 10.247, 20.432], [-6.692, 11.591, 20.45], [-4.33, 12.282, 20.803], [-8.168, 13.625, 20.937], [-0.497, 4.112, 21.018], [-4.269, 5.448, 20.936]]}, "structure_relaxed_in_r2scan": {"lattice_angstrom": [[3.854, 5.45, 0.0], [-11.561, 10.9, 0.0], [-2.707, 5.015, 39.783]], "species": ["Ga", "Ga", "Ga", "Ga", "Ga", "Ga", "Ga", "Ga", "Pt", "Pt", "Pt", "Ga", "Pt", "Ga", "Pt", "Pt", "Pt", "Ga", "Ga", "Ga", "Pt", "Ga", "Ga", "Ga", "Ga", "P", "P", "P", "P", "Ga", "P", "Ga", "Ga", "Ga", "P", "Ga", "Ga", "Ga", "P", "Ga", "Ga", "P", "P", "P", "P", "P", "Ga", "P", "P", "P", "Ga", "Ga", "Ga", "Ga", "Ga", "Ga", "Ga", "Ga", "Ga", "P", "P", "P", "P", "P", "Ga", "P", "Ga", "P", "Ga", "P", "Ga", "P", "Ga", "P", "Ga", "P", "Ga", "P", "Ga", "P", "Ga", "P", "Ga", "P", "Ga", "P", "Ga", "P", "Ga", "P", "Ga", "P", "Ga", "P", "Ga", "P", "Ga", "P", "Ga", "P", "Ga", "P", "Ga", "P", "Ga", "P", "Ga", "P", "Ga", "P", "Ga", "P", "Ga", "P", "Ga", "P", "Ga", "P", "Ga", "P", "Ga", "P", "Ga", "P", "Ga", "P", "Ga", "P", "Ga", "P", "Ga", "P", "Ga", "P", "P", "P", "P", "P", "P", "Ga", "Ga", "Ga", "Ga", "Ga", "Ga", "Ga", "Ga", "P", "P", "P", "P", "Ga", "Ga", "P", "P", "P", "Ga", "Ga", "P", "P", "Ga", "P", "Ga", "Ga", "Ga", "Ga", "Ga", "Ga", "Ga", "Ga", "Pt", "Pt", "Pt", "Pt", "Ga", "Pt", "Ga", "Pt", "Pt", "Pt", "Ga", "Ga", "Ga", "Ga", "Ga", "Ga", "Ga", "Ga", "Pt", "Pt", "Pt", "Pt", "Ga", "Ga", "Ga", "Ga", "Pt", "Pt", "Pt", "Pt", "Ga", "Ga", "Ga", "Ga", "Ga", "Ga", "Ga", "Ga", "Pt", "Pt", "Pt", "Pt", "Ga", "Ga", "Ga", "Ga", "Pt", "Pt", "Pt", "Pt"], "cartesian_positions_angstrom": [[-10.772, 12.092, -18.35], [-3.066, 9.304, -18.383], [-6.899, 10.75, -18.246], [0.613, 8.096, -18.251], [-6.214, 6.316, -17.361], [-6.278, 13.35, -17.232], [1.458, 3.858, -17.204], [-2.349, 4.966, -17.186], [-0.096, 6.005, -16.945], [-3.778, 7.061, -16.915], [-7.452, 8.598, -16.791], [2.33, 6.652, -16.368], [-7.702, 15.485, -16.265], [-9.114, 10.47, -16.159], [0.912, 1.778, -15.922], [-3.353, 9.781, -15.863], [-6.843, 11.323, -15.722], [-4.456, 12.066, -15.677], [-4.66, 4.891, -15.734], [-1.659, 7.661, -15.519], [-2.908, 3.032, -15.49], [-5.353, 8.321, -15.316], [-8.326, 13.362, -15.333], [-0.489, 3.966, -15.332], [3.703, 5.612, -13.877], [1.69, 6.983, -13.605], [-5.645, 12.067, -13.495], [-9.599, 12.397, -13.477], [-5.697, 6.81, -13.434], [-3.655, 10.657, -13.499], [-1.91, 6.728, -13.36], [-7.745, 10.877, -13.407], [-0.022, 5.358, -13.374], [-3.771, 5.364, -13.364], [-7.716, 15.123, -11.789], [-5.846, 13.657, -11.707], [-1.938, 2.702, -11.55], [-9.622, 13.734, -11.544], [-7.702, 9.454, -11.579], [-5.72, 8.142, -11.518], [-1.903, 8.097, -11.472], [-3.789, 9.475, -11.487], [-3.863, 4.034, -11.468], [-0.021, 4.073, -11.432], [-5.797, 12.289, -9.733], [-9.594, 12.284, -9.675], [-7.677, 16.372, -9.741], [1.932, 6.786, -9.635], [-5.77, 6.811, -9.591], [-1.921, 6.774, -9.55], [-7.697, 10.89, -9.67], [-3.856, 10.928, -9.643], [-3.855, 5.434, -9.579], [0.005, 5.43, -9.544], [-5.784, 13.62, -7.76], [-9.606, 13.618, -7.719], [-1.914, 2.704, -7.704], [-1.94, 8.183, -7.675], [-5.776, 8.188, -7.687], [-7.69, 15.005, -7.78], [-7.706, 9.54, -7.73], [-3.86, 9.564, -7.705], [-3.848, 4.064, -7.674], [0.017, 4.059, -7.656], [-7.703, 10.896, -5.788], [-5.783, 12.276, -5.805], [-3.852, 5.448, -5.77], [-1.927, 6.81, -5.765], [-3.859, 10.91, -5.775], [-5.778, 6.815, -5.773], [-11.549, 10.888, -5.807], [-9.622, 12.262, -5.788], [0.004, 5.448, -5.763], [1.935, 6.801, -5.777], [-5.781, 13.625, -3.854], [-7.708, 9.538, -3.854], [-1.927, 8.175, -3.854], [-3.854, 4.088, -3.854], [-5.781, 8.175, -3.854], [-3.854, 9.538, -3.854], [1.927, 2.725, -3.854], [-7.708, 14.988, -3.854], [-1.927, 2.725, -3.854], [0.0, 4.088, -3.854], [-7.708, 10.9, -1.927], [-5.781, 12.262, -1.927], [-3.854, 5.45, -1.927], [-1.927, 6.812, -1.927], [-3.854, 10.9, -1.927], [-5.781, 6.812, -1.927], [0.0, 0.0, -1.927], [-9.634, 12.262, -1.927], [0.0, 5.45, -1.927], [1.927, 6.812, -1.927], [-5.781, 13.625, 0.0], [-7.708, 9.538, 0.0], [-1.927, 8.175, 0.0], [-3.854, 4.088, 0.0], [-5.781, 8.175, 0.0], [-3.854, 9.538, 0.0], [1.927, 2.725, 0.0], [-7.708, 14.988, 0.0], [-1.927, 2.725, 0.0], [0.0, 4.088, 0.0], [-7.708, 10.9, 1.927], [-5.781, 12.262, 1.927], [-3.854, 5.45, 1.927], [-1.927, 6.812, 1.927], [-3.854, 10.9, 1.927], [-5.781, 6.812, 1.927], [-11.561, 10.9, 1.927], [-9.634, 12.262, 1.927], [0.0, 5.45, 1.927], [1.927, 6.812, 1.927], [-5.781, 13.625, 3.854], [-7.708, 9.538, 3.854], [-1.927, 8.175, 3.854], [-3.854, 4.088, 3.854], [-5.781, 8.175, 3.854], [-3.854, 9.538, 3.854], [1.927, 2.725, 3.854], [-7.708, 14.988, 3.854], [-1.927, 2.725, 3.854], [0.0, 4.088, 3.854], [-7.704, 10.884, 5.775], [-5.777, 12.24, 5.77], [-3.875, 5.449, 5.796], [-1.943, 6.823, 5.804], [-3.84, 10.894, 5.8], [-5.776, 6.837, 5.834], [-11.558, 10.91, 5.759], [-9.627, 12.259, 5.765], [-0.001, 5.487, 5.744], [1.93, 6.838, 5.774], [0.014, 4.134, 7.647], [-7.681, 14.97, 7.649], [-7.71, 9.487, 7.672], [-3.899, 4.115, 7.753], [-3.837, 9.57, 7.766], [-1.932, 2.807, 7.669], [-9.629, 13.656, 7.662], [-1.954, 8.174, 7.758], [-5.778, 13.571, 7.709], [-5.756, 8.178, 7.822], [-7.69, 16.402, 9.495], [0.041, 5.556, 9.513], [-7.728, 10.845, 9.561], [1.981, 6.859, 9.528], [-9.612, 12.257, 9.545], [-5.787, 12.175, 9.623], [-1.984, 6.756, 9.68], [-3.932, 5.423, 9.748], [-3.799, 10.923, 9.717], [-5.779, 6.926, 9.881], [-7.7, 15.027, 11.357], [0.092, 4.186, 11.355], [-9.607, 13.666, 11.405], [-1.763, 2.72, 11.473], [-3.823, 3.851, 11.526], [-7.93, 9.586, 11.522], [-5.926, 13.503, 11.554], [-3.702, 9.65, 11.714], [-1.962, 7.864, 11.758], [-5.851, 8.355, 11.929], [-8.683, 11.153, 13.203], [-0.013, 5.135, 13.528], [-5.115, 10.514, 13.598], [-0.899, 1.872, 13.638], [-7.883, 14.868, 13.702], [-0.874, 9.249, 13.776], [-2.681, 11.01, 13.856], [-6.621, 12.503, 13.831], [-9.869, 13.248, 13.894], [-2.3, 4.164, 14.135], [-4.223, 13.069, 14.159], [-1.712, 6.965, 14.184], [-4.085, 6.289, 14.146], [-5.686, 8.259, 14.536], [2.002, 5.35, 14.987], [-9.53, 9.569, 15.001], [-3.255, 8.976, 15.236], [0.674, 7.56, 15.289], [-10.938, 11.623, 15.451], [-7.147, 10.453, 15.365], [1.344, 3.344, 16.338], [-2.468, 11.521, 16.346], [-6.399, 12.912, 16.44], [-2.423, 4.784, 16.474], [-7.756, 8.192, 16.78], [-7.81, 15.021, 17.038], [-0.109, 5.624, 16.941], [-3.923, 6.922, 16.737], [-9.275, 10.263, 17.426], [2.296, 6.171, 17.468], [-1.591, 7.525, 17.439], [-5.411, 8.876, 17.335], [-3.023, 9.595, 17.875], [-6.859, 10.918, 17.913], [0.828, 1.535, 17.95], [0.814, 8.285, 17.93], [-4.465, 11.714, 18.281], [-8.317, 13.078, 18.472], [-0.647, 3.594, 18.344], [-4.49, 4.956, 18.285], [-7.641, 8.756, 19.385], [-7.694, 15.586, 19.533], [0.047, 6.019, 19.53], [-3.8, 7.394, 19.525], [-9.146, 10.87, 19.885], [2.414, 6.788, 19.982], [-1.387, 8.157, 19.969], [-5.231, 9.465, 19.952], [0.998, 2.053, 20.49], [-2.852, 3.467, 20.436], [-2.863, 10.218, 20.416], [-6.736, 11.555, 20.408], [-4.369, 12.254, 20.779], [-8.158, 13.645, 20.998], [-0.503, 4.041, 21.046], [-4.314, 5.394, 20.969]]}}, {"contact_face": "(0001)", "contact_strains_percent": [4.8, 2.6], "area_angstrom2": 84.0, "formula": "Ga102P52Pt30", "electron_barrier_eV": 1.26, "hole_barrier_eV": 0.98, "interface_energy_J_per_m2": 1.0, "k_mesh": [4, 4, 1], "largest_force_eV_per_angstrom": 0.085, "relaxation_settled": true, "thickest_mixed_layer_angstrom": 0.0, "contact_atoms": 80, "contact_atoms_over_3.6_angstrom_from_the_semiconductors": 58, "structure_from_the_learned_potential": {"lattice_angstrom": [[-7.707, 0.0, 0.0], [-3.854, -10.9, 0.0], [4.295, 3.239, 41.586]], "species": ["Ga", "Ga", "Ga", "Ga", "Ga", "Ga", "Ga", "Ga", "Ga", "Ga", "Pt", "Pt", "Pt", "Pt", "Pt", "Ga", "Ga", "Ga", "Ga", "Ga", "Ga", "P", "Ga", "Ga", "P", "P", "Ga", "P", "P", "P", "P", "P", "Ga", "Ga", "Ga", "Ga", "Ga", "Ga", "Ga", "Ga", "P", "P", "P", "P", "Ga", "P", "Ga", "P", "Ga", "P", "Ga", "P", "Ga", "P", "Ga", "P", "Ga", "P", "Ga", "P", "Ga", "P", "Ga", "P", "Ga", "P", "Ga", "P", "Ga", "P", "Ga", "P", "Ga", "P", "Ga", "P", "Ga", "P", "Ga", "P", "Ga", "P", "Ga", "P", "Ga", "P", "Ga", "P", "Ga", "P", "Ga", "P", "Ga", "P", "Ga", "P", "Ga", "P", "Ga", "P", "P", "P", "P", "P", "Ga", "Ga", "Ga", "Ga", "Ga", "Ga", "Ga", "Ga", "P", "P", "P", "P", "P", "Ga", "P", "P", "Ga", "Ga", "P", "Ga", "Ga", "Ga", "Ga", "Ga", "Ga", "Pt", "Pt", "Pt", "Pt", "Pt", "Ga", "Ga", "Ga", "Ga", "Ga", "Ga", "Ga", "Ga", "Ga", "Ga", "Pt", "Pt", "Pt", "Pt", "Pt", "Ga", "Ga", "Ga", "Ga", "Ga", "Pt", "Pt", "Pt", "Pt", "Pt", "Ga", "Ga", "Ga", "Ga", "Ga", "Ga", "Ga", "Ga", "Ga", "Ga", "Pt", "Pt", "Pt", "Pt", "Pt", "Ga", "Ga", "Ga", "Ga", "Ga", "Pt", "Pt", "Pt", "Pt", "Pt"], "cartesian_positions_angstrom": [[-10.501, -8.084, -16.517], [-2.77, -3.672, -16.481], [-6.652, -1.571, -16.434], [-6.608, -10.196, -16.432], [-6.672, -5.837, -16.434], [-5.162, -7.863, -14.92], [-9.214, -10.389, -14.891], [-1.453, -1.403, -14.915], [-9.352, -5.919, -14.918], [-5.222, -3.728, -14.855], [-10.41, -8.239, -14.048], [-2.705, -3.61, -14.013], [-6.339, -9.977, -13.953], [-6.726, -5.888, -13.961], [-6.566, -1.711, -13.914], [-7.926, -8.108, -13.821], [-7.967, -3.771, -13.701], [-3.92, -1.294, -13.638], [-4.065, -5.741, -13.45], [-3.952, -10.34, -13.367], [-5.843, -8.488, -11.682], [-7.486, -6.718, -11.693], [-2.051, -2.852, -11.637], [-9.592, -7.994, -11.594], [-7.82, -1.257, -11.627], [-3.953, -6.92, -11.45], [-5.831, -2.45, -11.346], [-3.818, -1.342, -11.31], [-5.813, -4.085, -9.674], [-9.587, -9.46, -9.704], [-1.93, -4.143, -9.663], [-5.749, -9.547, -9.579], [-7.7, -5.468, -9.657], [-3.895, -5.458, -9.607], [-7.653, 0.059, -9.616], [-3.833, 0.085, -9.487], [-1.915, -2.734, -7.745], [-5.78, -2.737, -7.704], [-9.638, -8.155, -7.724], [-5.763, -8.155, -7.684], [-7.698, -6.817, -7.724], [-7.688, -1.363, -7.728], [-3.854, -6.79, -7.672], [-3.855, -1.38, -7.665], [-7.706, -5.452, -5.784], [-9.634, -9.533, -5.798], [-3.842, -5.431, -5.757], [-5.778, -9.541, -5.776], [-3.853, 0.003, -5.759], [-5.782, -4.093, -5.78], [0.004, -0.004, -5.782], [-1.913, -4.076, -5.793], [-5.781, -2.725, -3.854], [-7.708, -6.812, -3.854], [-1.927, -2.725, -3.854], [-3.854, -6.812, -3.854], [-5.781, -8.175, -3.854], [-3.854, -1.362, -3.854], [-9.634, -8.175, -3.854], [-7.708, -1.362, -3.854], [-3.854, 0.0, -1.927], [-5.781, -4.088, -1.927], [0.0, 0.0, -1.927], [-1.927, -4.088, -1.927], [-3.854, -5.45, -1.927], [-5.781, -9.538, -1.927], [-7.708, -5.45, -1.927], [-9.634, -9.538, -1.927], [-5.781, -8.175, 0.0], [-3.854, -1.362, 0.0], [-9.634, -8.175, 0.0], [-7.708, -1.362, 0.0], [-1.927, -2.725, 0.0], [-3.854, -6.812, 0.0], [-5.781, -2.725, 0.0], [-7.708, -6.812, 0.0], [-3.854, -5.45, 1.927], [-5.781, -9.538, 1.927], [-7.708, -5.45, 1.927], [-9.634, -9.538, 1.927], [-7.708, 0.0, 1.927], [-1.927, -4.088, 1.927], [-3.854, 0.0, 1.927], [-5.781, -4.088, 1.927], [-1.927, -2.725, 3.854], [-3.854, -6.812, 3.854], [-5.781, -2.725, 3.854], [-7.708, -6.812, 3.854], [-9.634, -8.175, 3.854], [-7.708, -1.362, 3.854], [-5.781, -8.175, 3.854], [-3.854, -1.362, 3.854], [-7.708, -0.006, 5.786], [-1.93, -4.096, 5.774], [-3.865, 0.015, 5.76], [-5.781, -4.087, 5.796], [-7.707, -5.451, 5.762], [-9.648, -9.53, 5.791], [-3.857, -5.458, 5.786], [-5.78, -9.547, 5.778], [-7.707, -6.839, 7.662], [-3.856, -1.35, 7.67], [-3.873, -6.825, 7.728], [-7.718, -1.377, 7.721], [-1.946, -2.714, 7.684], [-5.778, -2.715, 7.725], [-5.781, -8.197, 7.706], [-9.645, -8.194, 7.746], [-7.73, -5.377, 9.486], [-3.912, -5.405, 9.616], [-3.812, -0.023, 9.608], [-7.717, -0.032, 9.657], [-1.961, -4.112, 9.577], [-9.632, -9.61, 9.662], [-5.749, -9.55, 9.67], [-5.83, -4.025, 9.702], [-7.746, -6.807, 11.306], [-5.738, -7.922, 11.35], [-3.751, -1.492, 11.449], [-3.745, -6.731, 11.623], [-5.824, -2.56, 11.592], [-9.51, -8.321, 11.634], [-7.926, -1.287, 11.69], [-1.861, -3.059, 11.68], [-3.753, -4.918, 13.363], [-3.641, -0.322, 13.452], [-7.637, -6.772, 13.633], [-3.587, -9.255, 13.698], [-7.486, -2.69, 13.823], [-4.989, -7.195, 13.906], [-0.976, -0.471, 13.96], [-9.077, -4.554, 13.945], [-8.848, -9.085, 14.007], [-5.003, -2.816, 14.043], [-6.329, -9.213, 14.849], [-6.059, -0.497, 14.917], [-10.105, -6.883, 14.909], [-6.193, -4.97, 14.884], [-2.541, -2.441, 14.92], [-1.031, -0.414, 16.434], [-8.802, -4.774, 16.424], [-4.906, -7.051, 16.426], [-8.785, -9.146, 16.479], [-4.909, -2.657, 16.51], [-6.194, -0.466, 17.461], [-6.204, -9.175, 17.392], [-10.084, -6.976, 17.448], [-6.216, -4.848, 17.388], [-2.344, -2.611, 17.444], [-7.487, -2.64, 18.231], [-3.63, -0.45, 18.216], [-3.624, -9.178, 18.258], [-7.498, -6.994, 18.214], [-3.643, -4.815, 18.249], [-1.052, -0.444, 19.055], [-8.748, -9.168, 19.062], [-4.919, -7.016, 19.057], [-8.76, -4.801, 19.046], [-4.918, -2.67, 19.076], [-6.206, -0.462, 20.056], [-6.21, -9.176, 20.039], [-10.057, -6.987, 20.054], [-6.214, -4.84, 20.023], [-2.354, -2.623, 20.06], [-1.047, -0.444, 21.543], [-8.762, -9.167, 21.535], [-4.899, -7.01, 21.541], [-8.756, -4.803, 21.526], [-4.911, -2.649, 21.538], [-6.217, -0.447, 22.526], [-6.191, -9.186, 22.521], [-10.071, -6.975, 22.528], [-6.201, -4.854, 22.496], [-2.354, -2.617, 22.536], [-7.487, -2.632, 23.388], [-3.637, -0.456, 23.341], [-3.617, -9.174, 23.389], [-7.476, -6.995, 23.355], [-3.632, -4.819, 23.369], [-1.059, -0.457, 24.188], [-8.741, -9.156, 24.132], [-4.899, -7.03, 24.191], [-8.771, -4.795, 24.14], [-4.925, -2.654, 24.125]]}, "structure_relaxed_in_r2scan": {"lattice_angstrom": [[-7.707, 0.0, 0.0], [-3.854, -10.9, 0.0], [4.37, 3.25, 41.604]], "species": ["Ga", "Ga", "Ga", "Ga", "Ga", "Ga", "Ga", "Ga", "Ga", "Ga", "Pt", "Pt", "Pt", "Pt", "Pt", "Ga", "Ga", "Ga", "Ga", "Ga", "Ga", "P", "Ga", "Ga", "P", "P", "Ga", "P", "P", "P", "P", "P", "Ga", "Ga", "Ga", "Ga", "Ga", "Ga", "Ga", "Ga", "P", "P", "P", "P", "Ga", "P", "Ga", "P", "Ga", "P", "Ga", "P", "Ga", "P", "Ga", "P", "Ga", "P", "Ga", "P", "Ga", "P", "Ga", "P", "Ga", "P", "Ga", "P", "Ga", "P", "Ga", "P", "Ga", "P", "Ga", "P", "Ga", "P", "Ga", "P", "Ga", "P", "Ga", "P", "Ga", "P", "Ga", "P", "Ga", "P", "Ga", "P", "Ga", "P", "Ga", "P", "Ga", "P", "Ga", "P", "P", "P", "P", "P", "Ga", "Ga", "Ga", "Ga", "Ga", "Ga", "Ga", "Ga", "P", "P", "P", "P", "P", "Ga", "P", "P", "Ga", "Ga", "P", "Ga", "Ga", "Ga", "Ga", "Ga", "Ga", "Pt", "Pt", "Pt", "Pt", "Pt", "Ga", "Ga", "Ga", "Ga", "Ga", "Ga", "Ga", "Ga", "Ga", "Ga", "Pt", "Pt", "Pt", "Pt", "Pt", "Ga", "Ga", "Ga", "Ga", "Ga", "Pt", "Pt", "Pt", "Pt", "Pt", "Ga", "Ga", "Ga", "Ga", "Ga", "Ga", "Ga", "Ga", "Ga", "Ga", "Pt", "Pt", "Pt", "Pt", "Pt", "Ga", "Ga", "Ga", "Ga", "Ga", "Pt", "Pt", "Pt", "Pt", "Pt"], "cartesian_positions_angstrom": [[-10.532, -8.076, -16.505], [-2.793, -3.672, -16.498], [-6.697, -1.564, -16.433], [-6.66, -10.205, -16.432], [-6.706, -5.82, -16.448], [-5.175, -7.85, -14.976], [-9.248, -10.386, -14.867], [-1.468, -1.371, -14.948], [-9.344, -5.919, -14.947], [-5.219, -3.715, -14.904], [-10.476, -8.243, -14.0], [-2.721, -3.602, -14.025], [-6.368, -9.933, -13.935], [-6.734, -5.877, -13.974], [-6.543, -1.753, -13.905], [-7.984, -8.084, -13.837], [-7.998, -3.773, -13.715], [-3.924, -1.296, -13.633], [-4.122, -5.692, -13.452], [-3.998, -10.4, -13.349], [-5.849, -8.528, -11.705], [-7.449, -6.74, -11.667], [-2.007, -2.853, -11.653], [-9.535, -8.003, -11.569], [-7.811, -1.231, -11.599], [-3.932, -6.969, -11.514], [-5.824, -2.467, -11.408], [-3.788, -1.371, -11.3], [-5.796, -4.085, -9.698], [-9.572, -9.464, -9.678], [-1.902, -4.142, -9.669], [-5.732, -9.547, -9.573], [-7.682, -5.482, -9.66], [-3.861, -5.463, -9.658], [-7.636, 0.054, -9.6], [-3.816, 0.076, -9.5], [-1.912, -2.74, -7.748], [-5.773, -2.738, -7.723], [-9.626, -8.147, -7.72], [-5.755, -8.154, -7.693], [-7.687, -6.81, -7.711], [-7.683, -1.369, -7.718], [-3.845, -6.784, -7.697], [-3.848, -1.382, -7.669], [-7.703, -5.447, -5.783], [-9.632, -9.532, -5.795], [-3.839, -5.434, -5.77], [-5.773, -9.537, -5.778], [-3.85, 0.002, -5.767], [-5.776, -4.09, -5.786], [0.006, -0.004, -5.784], [-1.913, -4.076, -5.79], [-5.781, -2.725, -3.854], [-7.708, -6.812, -3.854], [-1.927, -2.725, -3.854], [-3.854, -6.812, -3.854], [-5.781, -8.175, -3.854], [-3.854, -1.362, -3.854], [-9.634, -8.175, -3.854], [-7.708, -1.362, -3.854], [-3.854, 0.0, -1.927], [-5.781, -4.088, -1.927], [0.0, 0.0, -1.927], [-1.927, -4.088, -1.927], [-3.854, -5.45, -1.927], [-5.781, -9.538, -1.927], [-7.708, -5.45, -1.927], [-9.634, -9.538, -1.927], [-5.781, -8.175, 0.0], [-3.854, -1.362, 0.0], [-9.634, -8.175, 0.0], [-7.708, -1.362, 0.0], [-1.927, -2.725, 0.0], [-3.854, -6.812, 0.0], [-5.781, -2.725, 0.0], [-7.708, -6.812, 0.0], [-3.854, -5.45, 1.927], [-5.781, -9.538, 1.927], [-7.708, -5.45, 1.927], [-9.634, -9.538, 1.927], [-7.708, 0.0, 1.927], [-1.927, -4.088, 1.927], [-3.854, 0.0, 1.927], [-5.781, -4.088, 1.927], [-1.927, -2.725, 3.854], [-3.854, -6.812, 3.854], [-5.781, -2.725, 3.854], [-7.708, -6.812, 3.854], [-9.634, -8.175, 3.854], [-7.708, -1.362, 3.854], [-5.781, -8.175, 3.854], [-3.854, -1.362, 3.854], [-7.713, -0.004, 5.785], [-1.935, -4.095, 5.774], [-3.868, 0.01, 5.77], [-5.784, -4.088, 5.792], [-7.712, -5.453, 5.768], [-9.649, -9.533, 5.786], [-3.86, -5.459, 5.785], [-5.786, -9.547, 5.783], [-7.713, -6.843, 7.668], [-3.863, -1.347, 7.691], [-3.877, -6.83, 7.716], [-7.73, -1.375, 7.709], [-1.956, -2.718, 7.691], [-5.789, -2.71, 7.719], [-5.788, -8.198, 7.718], [-9.649, -8.2, 7.742], [-7.751, -5.389, 9.502], [-3.931, -5.418, 9.605], [-3.844, -0.03, 9.65], [-7.734, -0.05, 9.656], [-1.982, -4.115, 9.572], [-9.658, -9.614, 9.652], [-5.763, -9.552, 9.69], [-5.845, -4.032, 9.674], [-7.779, -6.846, 11.296], [-5.744, -7.935, 11.393], [-3.77, -1.535, 11.503], [-3.747, -6.712, 11.605], [-5.865, -2.59, 11.577], [-9.55, -8.348, 11.643], [-7.951, -1.309, 11.666], [-1.853, -3.089, 11.697], [-3.726, -4.966, 13.351], [-3.597, -0.252, 13.433], [-7.638, -6.761, 13.625], [-3.56, -9.259, 13.699], [-7.438, -2.66, 13.823], [-5.014, -7.239, 13.892], [-0.98, -0.461, 13.972], [-9.052, -4.516, 13.932], [-8.836, -9.071, 14.018], [-4.948, -2.827, 13.997], [-6.342, -9.198, 14.889], [-6.085, -0.507, 14.95], [-10.093, -6.865, 14.946], [-6.203, -4.966, 14.852], [-2.534, -2.445, 14.98], [-1.029, -0.386, 16.444], [-8.798, -4.776, 16.432], [-4.901, -7.041, 16.416], [-8.793, -9.14, 16.492], [-4.915, -2.64, 16.489], [-6.19, -0.465, 17.481], [-6.188, -9.151, 17.39], [-10.099, -6.972, 17.477], [-6.192, -4.858, 17.337], [-2.317, -2.614, 17.47], [-7.463, -2.628, 18.264], [-3.612, -0.453, 18.271], [-3.615, -9.168, 18.248], [-7.475, -6.981, 18.256], [-3.62, -4.808, 18.276], [-1.029, -0.407, 19.058], [-8.691, -9.156, 19.064], [-4.896, -6.984, 19.064], [-8.691, -4.784, 19.045], [-4.891, -2.681, 19.069], [-6.198, -0.448, 20.065], [-6.186, -9.156, 20.049], [-10.03, -6.997, 20.064], [-6.194, -4.829, 20.025], [-2.338, -2.624, 20.068], [-1.062, -0.437, 21.545], [-8.777, -9.168, 21.538], [-4.906, -6.996, 21.558], [-8.757, -4.806, 21.527], [-4.925, -2.621, 21.541], [-6.243, -0.45, 22.539], [-6.192, -9.179, 22.536], [-10.108, -6.953, 22.544], [-6.215, -4.867, 22.512], [-2.382, -2.612, 22.544], [-7.482, -2.624, 23.349], [-3.62, -0.445, 23.329], [-3.604, -9.154, 23.338], [-7.474, -6.985, 23.302], [-3.628, -4.802, 23.327], [-1.045, -0.426, 24.197], [-8.705, -9.137, 24.127], [-4.891, -7.014, 24.249], [-8.774, -4.769, 24.143], [-4.913, -2.651, 24.128]]}}], "notes_on_the_results": {"notes": ["the search could add or remove atoms at the chemical potentials given, as if from a reservoir, and the interface energy includes what that gained; had the two crystals been their only source, with pure elements left over, the same cells would give 1.22 J/m², or less if those elements reacted in turn"]}, "run_times": ["structure search with the learned potential PET-MAD, 6 runs (179 to 220 atoms): 531 to 1,131 s each on 16 vCPUs (AMD EPYC, Intel Xeon).", "r²SCAN relaxation in our DFT code, 3 runs (179 to 185 atoms): 247 to 353 s each on 16 vCPUs (AMD EPYC, Intel Xeon).", "r²SCAN single point in our DFT code (179 atoms): 772 s on 16 vCPUs (AMD EPYC).", "r²SCAN single point in our DFT code (185 atoms): 172 s on 16 vCPUs (AMD EPYC).", "r²SCAN relaxation in our DFT code (220 atoms): 267 s on 60 vCPUs (AMD EPYC).", "r²SCAN single point in our DFT code, 2 runs (184 to 220 atoms): 154 to 251 s each on 60 vCPUs (AMD EPYC, Intel Xeon)."]}